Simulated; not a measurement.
{"formula": "TaV2Rh", "space_group": "Ama2", "property": "electric field gradients and quadrupole couplings", "method": {"name": "r²SCAN", "program": "dft", "known_error": "In our tests on 74 crystals, 83 quadrupole couplings of various elements lay typically 10% from the measured ones, and within 25% four times in five, though small ones can be far off."}, "notes": ["The gradients are for atoms at rest. Vzz is the tensor's principal value of largest size. A coupling is the size of eQVzz/h, for the isotope's tabulated quadrupole moment Q (Stone, IAEA, INDC(NDS)-0833, 2021). A site's number counts its element's sites in the structure's order.", "Spin–orbit coupling is left out, which can move the gradients at and beside Ta. In our tests it moved some heavy elements' by next to nothing, and Bi's in Bi₂Se₃ by over half."], "caution": "Some of these results are doubtful; see the notes after them.", "values": {"sites": {"Ta": {"Vzz_1e21_V_per_m2": 25.0, "asymmetry": 0.22, "isotope": "181Ta", "quadrupole_coupling_size_MHz": 1916, "highest_NQR_line_MHz": 409}, "V1": {"Vzz_1e21_V_per_m2": 0.65, "asymmetry": 0.11, "Vzz_axis": "at 22° to its shortest bond (to V)", "isotope": "51V", "quadrupole_coupling_size_MHz": 0.818, "highest_NQR_line_MHz": 0.175}, "V2": {"Vzz_1e21_V_per_m2": -1.0, "asymmetry": 0.71, "Vzz_axis": "along a", "isotope": "51V", "quadrupole_coupling_size_MHz": 1.26, "highest_NQR_line_MHz": 0.255}, "Rh": {"Vzz_1e21_V_per_m2": 0.87, "asymmetry": 0.96}}}, "structure": {"cell": {"a": 4.86, "b": 6.95, "c": 6.932}, "sites": [["Ta", "4b", 0.25, 0.1289, 0], ["V", "4a", 0, 0, 0.3777], ["V", "4b", 0.25, 0.3785, 0.2488], ["Rh", "4b", 0.25, 0.2472, 0.6246]], "relaxed_in": "r²SCAN", "starting_structure": "a calculated one from the Open Quantum Materials Database"}, "ground_state": {"method": "r²SCAN", "program": "dft", "energy_above_hull_meV_per_atom": 38, "magnetic_order": "none"}, "notes_on_the_results": {"notes": ["By Löwdin's projections, V1's d orbitals hold 3.91 electrons, and dxy + dx²−y² − (dxz + dyz)/2 − dz² is −0.31, with z along the axis of Vzz; V2's d orbitals hold 3.94 electrons, and dxy + dx²−y² − (dxz + dyz)/2 − dz² is +0.22, with z along the axis of Vzz. These counts move charge from anions to cations, so they compare only between sites with like neighbours, and to about 0.03 electron. A positive imbalance makes Vzz more positive, but uneven p orbitals, which aren't counted, often outweigh it.", "At Ta and Rh, a coarser mesh of k-points may change the gradient by up to a quarter, or by 0.04 × 10²¹ V/m² where it is small.", "Where the asymmetry is near 1, Vzz's sign and axis say little."]}, "run_times": {"this_property": ["r²SCAN single point with electric field gradients, 2 runs (8 atoms): 20 s (1,458 k-points) and 35 s (3,380 k-points) on 16 vCPUs (AMD EPYC).", "r²SCAN single point (8 atoms, 700 k-points): 46 s on 4 vCPUs (AMD EPYC).", "Together these used 18 vCPU-minutes."]}}